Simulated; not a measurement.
{"formula": "Ga(NH3)F3", "space_group": "Aem2", "property": "surface energy and band edges", "of": {"face": "(1 2 0)", "terminations": ["half a plane of F, with 2 H (out of H4F2) at 1.21 Å and N at 1.70 Å beneath it as cut", "H2F2 (out of H4F2), with N at 0.49 Å, Ga at 0.61 Å, F at 0.72 Å, H at 1.01 Å, half a plane of F at 1.21 Å and H at 1.42 Å beneath it as cut"]}, "method": {"name": "r²SCAN+rVV10 on a slab", "program": "dft"}, "notes": ["The cut isn't flat, but goes round some atoms.", "The cut breaks 6.9 Ga–F (1.92 to 1.94 Å) bonds per nm², besides 10.4 H···F (1.86 to 1.98 Å) hydrogen bonds, for the two new faces together.", "The slab's two sides differ, so its energy and stress are their means, and any pair of numbers is in the order of the terminations.", "The slab is bare and stoichiometric. A learned potential (PET-OMat) chose its cut and starting positions, from which r²SCAN+rVV10 relaxed it, with its middle held.", "The remaining notes are on the crystal's structure and ground state.", "The gap in r²SCAN+rVV10 is typically 20 to 30% too narrow, by our tests."], "caution": "Some of these results are doubtful; see the notes after them.", "structure": {"cell": {"a": 5.416, "b": 5.428, "c": 9.566}, "sites": [["Ga", "4c", 0.2514, 0.25, 0], ["N", "4c", 0.2022, 0.25, 0.2038], ["H", "4c", 0.0198, 0.25, 0.2319], ["H", "8d", 0.2813, 0.0981, 0.2481], ["F", "4a", 0, 0, 0.4765], ["F", "4b", 0.5, 0, 0.0175], ["F", "4c", 0.2951, 0.25, 0.8087]], "relaxed_in": "r²SCAN+rVV10", "starting_structure": "a measured one from the Crystallography Open Database", "slab": {"atoms": 128, "thickness_A": 19.4, "surface_cell": {"a": 7.72, "b": 7.72, "gamma": 103.4}}}, "values": {"mean_surface_energy_J_per_m2": null, "ionisation_energy_eV": null, "electron_affinity_eV": null}, "ground_state": {"method": "r²SCAN+rVV10", "program": "dft", "energy_above_hull_meV_per_atom": 0, "magnetic_order": "none"}, "notes_on_the_results": {"notes": ["More than 3.5 Å below the face, neighbouring atoms move 1.4 Å against each other as the slab relaxes, so it may no longer be a piece of this crystal. So its figures are unreliable, and none is given as a value."], "on_the_method": {"known_error": "None applies, since it gives no value."}}, "run_times": {"this_property": ["The learned potential PET-OMat, first guess at the structure, which DFT may not use (16 atoms): 8 s on 4 vCPUs (AMD EPYC).", "The learned potential PET-OMat, screening and relaxations of candidate slabs, 5 runs (at most 128 atoms): from 2.2 min (1 face) to 12 min (12 faces) on 16 vCPUs (AMD EPYC), summing to 26 min.", "r²SCAN+rVV10 relaxation in a fixed cell, 10 runs (9 k-points, cell with vacuum): from 11 s (32 atoms, 8 steps) to 2.2 min (128 atoms, 9 steps) on 16 vCPUs, summing to 10 min.", "r²SCAN+rVV10 single point, 24 runs: from 8 s (48 atoms, 16 k-points, cell with vacuum) to 3.3 min (80 atoms, 80 k-points, cell with vacuum) on 16 vCPUs, summing to 19 min.", "r²SCAN+rVV10 single point, 8 runs: from 11 s (16 atoms, 80 k-points) to 32 s (32 atoms, 42 k-points) on 4 vCPUs (Intel Xeon), summing to 2.7 min.", "r²SCAN+rVV10 single point with band energies, 5 runs (cell with vacuum): from 25 s (48 atoms, 16 k-points, bands at 38 k-points) to 1.9 min (128 atoms, 9 k-points, bands at 20 k-points) on 16 vCPUs, summing to 5.7 min.", "r²SCAN+rVV10 single point with band energies, 2 runs (16 atoms, bands at 1 k-point): 11 s (36 k-points) and 13 s (64 k-points) on 4 vCPUs (Intel Xeon).", "HSE06 single point with band energies (16 atoms, 36 k-points, bands at 3 k-points): 16 s on 16 vCPUs (Intel Xeon).", "HSE06 single point, 4 runs (cell with vacuum): from 18 s (32 atoms, 9 k-points) to 96 s (80 atoms, 4 k-points) on 16 vCPUs, summing to 3.6 min.", "Together these used 18 vCPU-hours.", "These runs were for 9 cuts of its faces together."]}}